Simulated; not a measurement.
{"formula": "Ag2ZnGeS4", "space_group": "I-4", "property": "point defect", "of": {"defect": "F on S's site"}, "method": {"name": "r²SCAN supercell at one k-point, searched from several starting structures in PBEsol, corrected for its size, and set against HSE06's band edges", "program": "VASP 6.6.1, with our DFT code for the band edges and the permittivity, and pydefect 0.10.1 for the correction", "known_error": "Twenty donors' levels were 0.15 eV from measured ones on average, but the seven deeper than 0.1 eV were 0.4 off and the worst 1.4; formation energies were 0.5 eV off for Schottky and Frenkel pairs, nearly all in halides, and a like calculation of neutral oxygen vacancies was 0.8 eV off."}, "notes": ["Charges from +1 to −1 were calculated, in a supercell of 48 atoms whose images lie 10.5 Å apart. There, at one mean-value k-point, away from Γ, VASP relaxed eleven defect structures with PBEsol, and then, with r²SCAN, the best at each charge that the defect held. A relaxation stops, often at its first step in the second functional, once it is predicted to gain under 4 meV more in the first or 8 meV in the second, and that gain is counted. One that runs out of steps may have up to 50 meV left. The size correction (after Kumagai and Oba) uses a static permittivity of 9.1 to 9.2 by axis.", "Only the nearest neighbours are listed, so longer bonds may be left out.", "The remaining notes are on the crystal's structure and ground state.", "r²SCAN puts Cu's and Ag's filled d levels too high, so such a compound's gap is typically 0.6 to 1.1 eV too narrow, and can close."], "structure": {"cell": {"a": 5.743, "c": 10.414}, "sites": [["Ag", "2a", 0, 0, 0], ["Ag", "2c", 0, 0.5, 0.25], ["Zn", "2b", 0, 0, 0.5], ["Ge", "2d", 0, 0.5, 0.75], ["S", "8g", 0.2101, 0.2598, 0.6275]], "relaxed_in": "r²SCAN", "starting_structure": "a calculated one from the Materials Project"}, "values": {"host_band_gap_eV": 2.16, "stable_charges": [1, -1], "transition_levels": [{"charges": "+1/-1", "above_valence_band_eV": 1.39, "below_conduction_band_eV": 0.77}], "formation_energy_with_fermi_level_at_valence_band_top_eV": {"+1": -0.03, "0": 1.63, "-1": 2.75}, "formation_energy_with_fermi_level_in_mid_gap_eV": 1.05, "growth_for_these_energies": {"favours_the_defect": "most", "chemical_potentials_from_elements_at_0_K_eV": {"F": -3.32, "S": -0.64}, "in_equilibrium_with": ["elemental Ag", "elemental Ge", "solid ZnS from the Materials Project", "solid ZnGeF₆ (structure by analogy)"]}, "capture_of_a_carrier": {"charge_before": -1, "captures": "hole", "zero_phonon_line_eV": 1.12, "relaxation_energy_eV": 0.33, "mean_phonon_energy_meV": 21, "huang_rhys_factor": null, "classical_barrier_to_nonradiative_capture_eV": 0.46, "emission_peak_if_radiative_eV": 0.79, "emission_width_at_300_K_eV": 0.32}}, "ground_state": {"method": "r²SCAN", "program": "our DFT code", "energy_above_hull_meV_per_atom": 0, "magnetic_order": "none"}, "notes_on_the_results": {"notes": ["Aligned by the mean electrostatic potential, HSE06's valence-band top lies 0.48 eV below r²SCAN's, and its conduction-band bottom 0.22 eV above r²SCAN's, whose gap is 1.45 eV with the supercell's settings. Unless it is said below, a deep level stays put while those edges move, so its depth changes by that edge's shift.", "The level (+1/−1) takes more than one electron at once (negative U), and there the charge 0 lies 0.27 eV higher.", "At a charge of +1, it has 1 Ge at 1.81 Å, where S had 1 Ge at 2.23 Å, 1 Zn at 2.33 Å and 2 Ag at 2.54 to 2.57 Å (of which 2 Ag are now 3.51 to 3.70 Å away and 1 Zn is now 2.63 Å away), and lies 0.7 Å off the site. At a charge of −1, it has 1 Zn at 1.91 Å and 2 Ag at 2.36 to 2.42 Å, where S had 1 Ge at 2.23 Å, 1 Zn at 2.33 Å and 2 Ag at 2.54 to 2.57 Å (of which 1 Ge is now 3.00 Å away), and lies 1.1 Å off the site.", "At a charge of −1 the defect can capture a hole from the valence-band top, which frees 1.12 eV. The atoms then move, by 10.2 amu^½ Å in mass-weighted distance, and give 0.33 eV to phonons, so the emission peaks at 0.79 eV. Of that relaxation, 0.07 eV is the correction for the cell's size, mostly for the ions' polarisation beyond it. The motion and its forces are only those within the cell. By the forces that set off that motion, the phonons' mean energy is 21 meV, and so the Huang–Rhys factor is 16. That makes the band 0.20 eV wide at half its height in the cold, and 0.32 eV at 300 K. The two states' parabolas cross 0.46 eV up, which is the classical barrier to capture without light. Any error in HSE06's gap passes into these energies. This capture is at the level (0/−1), 1.12 eV above the valence-band top and 1.04 eV below the conduction-band bottom. That isn't among the levels above, since the state at a charge of 0 misses being stable by 0.27 eV where it comes nearest. In that state, with one unpaired electron and 49% of the atoms' spin on one Ge and one S, it has 1 Zn at 1.93 Å and 2 Ag at 2.62 to 2.66 Å, where S had 1 Ge at 2.23 Å, 1 Zn at 2.33 Å and 2 Ag at 2.54 to 2.57 Å (of which 1 Ge is now 2.60 Å away), and lies 0.5 Å off the site. Stiff modes rule the phonons' mean energy, and far softer ones the atoms' motion, so that Huang–Rhys factor can't be trusted. In our tests in GaN, this method's emission peaks were 0.15 to 0.9 eV too low.", "F₂ is taken as no richer than at 1000 K and 1 bar, and all else is at 0 K. With the Fermi level less than 0.03 eV above the valence-band top its energy is below zero, so it would form until it had pushed the Fermi level back."]}, "run_times": {"this_property": ["Our DFT code, r²SCAN single point (8 atoms, 4×4×4 k-mesh): 9 s on 4 vCPUs (Intel Xeon Platinum 8375C).", "Our DFT code, HSE06 single point with band energies (8 atoms, 5×5×5 k-mesh, bands at 2 k-points): 73 s on 16 vCPUs (AMD EPYC).", "Our DFT code, r²SCAN single point with band energies (8 atoms, 5×5×5 k-mesh, bands at 4 k-points): 8 s on 4 vCPUs (AMD EPYC).", "Our DFT code, r²SCAN DFPT Γ-point phonons, permittivity and Born charges with their ground state (8 atoms, 128 k-points, further k-points of its own for the field's response): 2.9 min on 4 vCPUs (Intel Xeon Platinum 8375C).", "pydefect, finite-size charge corrections, 14 runs: 2 s each on 4 vCPUs, summing to 28 s.", "Its runs, timed or not, include those on the perfect crystal, and any on an element, but not those behind its hull of competing phases."]}}